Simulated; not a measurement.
{"step": "Si–O + H₂ → Si–H + H–O", "site": "one of the stack's own Si–O bonds", "place": "0.7 Å into the amorphous SiO₂ from interface 1, amorphous HfO₂ under amorphous SiO₂", "stack": "amorphous HfO₂ on amorphous SiO₂ (model 2)", "series": ["the step X–Y + H₂ → X–H + H–Y (X and Y are the bond's own atoms), at the bonds of one interface in a stack of amorphous HfO₂ on amorphous SiO₂ (model 2), at interface 1, amorphous HfO₂ under amorphous SiO₂"], "model": "The clean cell has 225 atoms and is 11.0 × 11.0 Å in the plane. It repeats 12 Å of amorphous HfO₂ and 13 Å of amorphous SiO₂, with no vacuum. The periodic stack has 12 Å of amorphous HfO₂ and 13 Å of amorphous SiO₂, with two abrupt interfaces and no hydrogen. Both glasses were melted and quenched together, with walls to keep their cations from mixing, on the learned potential NEP89, and then annealed on the learned potential PET-MAD, while a restraint kept the layers from polarising along the normal. This one was chosen from 12 that r²SCAN relaxed, by their energies, gaps, built-in fields and odd coordinations. r²SCAN aged it by keeping whichever of 630 local disturbances lowered it, and relaxed its atoms and its period at a fixed area. It is one model of many possible local structures.", "method": "Plane-wave PAW DFT in our DFT code, with waves that fade out about a cutoff of 510 eV and end at 561, the one k-point (¼, ¼, ¼) and 0.01 eV of Gaussian smearing. A model of springs sketched routes for this step, with its possible partners and the sides from which they meet. PET-MAD and another learned potential followed those, and proposed 2 routes. The meta-GGA r²SCAN took a single point at each one's top, and relaxed the ends of each, with all atoms free in a fixed lattice. It ran a climbing-image nudged elastic band of five inner images on 1 of them. The screened hybrid HSE06 then relaxed that route's ends and band again. The values in the double range-separated hybrid HISS are single points on HSE06's structures. The values in r²SCAN+rVV10 and the GGA RPBE are single points on r²SCAN's structures. The periodic images of each stage's fitted dipole are removed by this study's own model of layered dielectrics. Every functional's start, top and end were solved with a search for lower electronic states. This is one step at one site of one model, and another mechanism can be lower. The energies have no vibrations, tunnelling or temperature.", "known_errors": "Against 10 measured activation energies of H₂'s reaction with dangling bonds and of the H's loss, with zero-point terms, HSE06 was 0.35 eV off on average (16% of their size). That missed our marks, but beat predicting no change between like cases. The others' mean misses were: HISS 0.36 eV (17%), r²SCAN 0.39 eV (18%). At the Si and Ge of a channel, its barriers counted from H₂ in the gas were on average 0.33 eV too low (21%), and its energies to free an H atom 0.48 eV too high (18%). Some of the measured barriers count from H₂ dissolved in the oxide, which could move that first error by 0.1 eV (6%) either way. Those are all in Si, SiGe, SiC or SiO₂, and no other material's, passivant's or step's energy was checked. In 162 cases drawn at random, a wider search from another seed found a top over 0.1 eV lower in r²SCAN for 11, by up to 1.05 eV (65% of its barrier). In 124 cases, VASP's r²SCAN barrier on the same structures differed by 0.01 eV on average (0.9%).", "notes": ["In r²SCAN the program warned that an end may lie above its minimum, which would make the barrier from it too low.", "In r²SCAN an atom over 5 Å away moves by over 0.4 Å between the ends, so the energies may include a change in the stack itself."], "conventions": "The reaction energy is the end's less the start's. Each is this route's own local minimum, with the reactants or the products side by side, and their lowest form can lie well under it. Atoms keep their numbers in the clean stack, but for added ones and the site's own H, which follow those, and z runs across the layers. Each near atom is given in one periodic image, so a bond may cross the cell's edge. An IAO charge is an atom's charge in our DFT code's intrinsic atomic orbitals.", "bonds_in_HSE06": {"broken": ["O79–Si134", "H226–H227"], "formed": ["O79–H227", "Si134–H226"]}, "barrier_eV": {"HSE06": 2.69, "HISS": 2.79, "r²SCAN": 2.68, "r²SCAN+rVV10": 2.67, "RPBE": 2.78}, "reverse_barrier_eV": {"HSE06": 0.69, "HISS": 0.74, "r²SCAN": 0.63, "r²SCAN+rVV10": 0.63, "RPBE": 0.63}, "reaction_energy_eV": {"HSE06": 2.0, "HISS": 2.05, "r²SCAN": 2.05, "r²SCAN+rVV10": 2.04, "RPBE": 2.16}, "eV over the neutral site alone and H₂ in the gas": {"start": {"HSE06": -0.01, "HISS": -0.02, "r²SCAN": -0.06, "r²SCAN+rVV10": -0.15, "RPBE": 0.08}, "top": {"HSE06": 2.68, "HISS": 2.77, "r²SCAN": 2.62, "r²SCAN+rVV10": 2.52, "RPBE": 2.86}, "end": {"HSE06": 1.99, "HISS": 2.03, "r²SCAN": 1.99, "r²SCAN+rVV10": 1.89, "RPBE": 2.24}}, "agreement_of_the_functionals": {"spread_of_the_barrier": "0.12 eV, or 4% of HSE06's barrier", "all_give_the_reaction_energy_one_sign": true}, "paths": {"HSE06": {"distance_along_it_angstrom": [0.0, 1.01, 2.27, 3.61, 5.02, 6.45, 7.82], "uncorrected_energy_eV": [0.0, 0.01, 0.04, 0.31, 1.31, 2.69, 2.0], "lengths_angstrom": {"O79–Si134": [1.68, 1.68, 1.68, 1.69, 1.76, 2.48, 2.7], "O79–H227": [4.11, 4.43, 3.65, 2.78, 2.05, 1.52, 0.97], "Si134–H226": [4.22, 3.76, 3.2, 2.75, 2.15, 1.72, 1.47], "H226–H227": [0.75, 0.74, 0.74, 0.74, 0.74, 0.82, 1.73]}}, "r²SCAN": {"distance_along_it_angstrom": [0.0, 1.05, 2.77, 4.43, 5.96, 6.78, 7.61], "uncorrected_energy_eV": [0.0, 0.0, 0.16, 1.16, 2.68, 2.08, 2.05], "lengths_angstrom": {"O79–Si134": [1.69, 1.69, 1.69, 1.75, 2.5, 2.74, 2.71], "O79–H227": [3.8, 4.02, 3.0, 2.08, 1.54, 1.0, 0.97], "Si134–H226": [3.92, 3.36, 2.86, 2.23, 1.73, 1.5, 1.47], "H226–H227": [0.74, 0.74, 0.74, 0.73, 0.81, 1.26, 1.76]}}}, "hydrogen's_vibrations_in_r²SCAN": {"moving_atoms_with_all_others_held": ["H226", "H227"], "harmonic_modes_per_cm": {"start": [95, 110, 209, 252, 302, 4382], "top": ["259i", 538, 796, 1203, 1504, 3297], "end": [372, 797, 1058, 1117, 2280, 3489], "H₂ in the gas": [4437]}, "zero_point_energy_to_add_eV": {"barrier": {"H": 0.123, "D": 0.087}, "top_over_H₂_in_the_gas": {"H": 0.18, "D": 0.13}, "reverse_barrier": {"H": -0.11, "D": -0.078}, "reaction_energy": {"H": 0.233, "D": 0.165}}}, "rates": {"about": "Estimates as (kT/h) exp(−barrier/kT), with any zero-point term above, and with no entropy or tunnelling. They are for atoms that already lie as at that end, so the supply of a reactant isn't in them. A barrier under 0.15 eV has none, nor has a path with no top between its ends, or an end that is held or that lies over a dip. The isotope ratio is from the harmonic partition functions of the modes above. An error of 0.1 eV is a factor of 18 at 125 °C, and of 6 at 400 °C.", "forward at 125 °C": {"log10_per_second": {"HSE06": -22.7, "HISS": -24.0, "r²SCAN": -22.6, "r²SCAN+rVV10": -22.4, "RPBE": -23.8}, "spread_in_decades": 1.6, "rate_over_that_with_D_for_every_moving_H": 1.0}, "forward at 400 °C": {"log10_per_second": {"HSE06": -7.9, "HISS": -8.7, "r²SCAN": -7.8, "r²SCAN+rVV10": -7.8, "RPBE": -8.6}, "spread_in_decades": 0.9, "rate_over_that_with_D_for_every_moving_H": 1.3}, "reverse at 125 °C": {"log10_per_second": {"HSE06": 5.6, "HISS": 4.9, "r²SCAN": 6.3, "r²SCAN+rVV10": 6.3, "RPBE": 6.3}, "spread_in_decades": 1.4, "rate_over_that_with_D_for_every_moving_H": 2.8}, "reverse at 400 °C": {"log10_per_second": {"HSE06": 8.8, "HISS": 8.4, "r²SCAN": 9.3, "r²SCAN+rVV10": 9.3, "RPBE": 9.3}, "spread_in_decades": 0.9, "rate_over_that_with_D_for_every_moving_H": 2.0}}, "electrons_in_HSE06": {"gap of amorphous HfO₂, eV": 5.55, "start": {"iao_charges": {"H226": 0.01, "H227": -0.01, "O79": -0.87, "Si134": 1.78}}, "top": {"iao_charges": {"H226": 0.01, "H227": 0.15, "O79": -0.88, "Si134": 1.72}}, "end": {"iao_charges": {"H226": -0.21, "H227": 0.41, "O79": -0.76, "Si134": 1.51}}}, "ends_in_HSE06": {"start": [{"atom": "H226", "bonds_angstrom": {"H227": 0.745}}, {"atom": "H227", "bonds_angstrom": {"H226": 0.745}}, {"atom": "O79", "bonds_angstrom": {"Si155": 1.649, "Si134": 1.684, "Hf25": 2.252}, "bond_angles_degrees": [99.0, 108.3, 141.8]}, {"atom": "Si134", "bonds_angstrom": {"O65": 1.59, "O48": 1.594, "O195": 1.596, "O79": 1.684}, "bond_angles_degrees": [94.9, 108.8, 110.0, 110.2, 115.1, 116.0]}], "end": [{"atom": "H226", "bonds_angstrom": {"Si134": 1.466}}, {"atom": "H227", "bonds_angstrom": {"O79": 0.969}}, {"atom": "O79", "bonds_angstrom": {"H227": 0.969, "Si155": 1.658, "Hf25": 2.166}, "bond_angles_degrees": [114.8, 120.8, 121.8]}, {"atom": "Si134", "bonds_angstrom": {"H226": 1.466, "O65": 1.604, "O195": 1.618, "O48": 1.629}, "bond_angles_degrees": [99.6, 105.5, 108.1, 109.8, 115.2, 119.1]}]}, "near_atoms_in_HSE06_angstrom": {"start": {"H227": [2.56, 1.3, 1.71], "H226": [2.17, 1.61, 2.26], "O79": [-0.27, 0.4, -1.13], "Si134": [0.79, -0.88, -0.85], "O93": [-1.6, 0.16, 1.74], "Si155": [-0.4, 2.04, -0.95], "O71": [-0.62, 2.33, 0.6], "O65": [2.3, -0.38, -0.98], "O48": [0.43, -1.59, 0.52], "O195": [0.4, -1.67, -2.18], "Si148": [-1.44, 1.75, 1.85], "O78": [1.13, 2.61, -1.31], "Hf25": [-0.94, -0.14, -3.21], "O157": [0.07, -1.95, 3.13], "Si132": [0.97, -2.36, 1.84], "O199": [-1.56, 2.52, -1.87], "O45": [-0.61, 2.16, 3.17], "O70": [2.49, -1.91, 2.03], "O42": [-2.18, -1.77, -2.76], "O161": [0.53, 1.4, -3.63], "O213": [-0.99, -3.85, -1.2], "O43": [-2.9, 0.6, -2.78], "Hf2": [3.75, -0.76, -2.29], "O172": [4.58, -0.44, 1.15], "O107": [3.83, -2.71, -1.28], "O91": [2.15, 4.34, 0.5], "O159": [3.65, 3.82, 4.22]}, "top, those over 0.1 Å from the start": {"H227": [0.0, 0.0, 0.0], "H226": [0.42, -0.35, 0.61], "O79": [-0.52, 0.61, -1.3], "Si134": [1.05, -1.22, -0.73], "Si155": [-0.56, 2.19, -1.02], "O48": [1.03, -2.42, 0.32], "O195": [0.36, -1.61, -2.09], "O78": [1.01, 2.71, -1.36], "O157": [0.06, -2.0, 2.84], "Si132": [1.21, -2.65, 1.91], "O199": [-1.73, 2.85, -1.82], "O45": [-0.73, 2.06, 3.17], "O70": [2.56, -1.9, 2.29], "O213": [-1.02, -3.72, -1.18]}, "end, those over 0.1 Å from the start": {"H227": [-1.0, 0.2, -0.43], "H226": [0.36, -0.45, 0.42], "O79": [-0.74, 0.7, -1.22], "Si134": [1.05, -1.22, -0.62], "O93": [-1.71, 0.17, 1.55], "Si155": [-0.63, 2.34, -0.98], "O71": [-0.79, 2.48, 0.62], "O65": [2.38, -0.43, -1.03], "O48": [1.3, -2.61, 0.2], "O195": [0.29, -1.53, -2.01], "Si148": [-1.57, 1.76, 1.82], "O78": [0.97, 2.7, -1.32], "O157": [0.05, -2.03, 2.65], "Si132": [1.26, -2.72, 1.81], "O199": [-1.77, 2.93, -1.85], "O45": [-0.77, 2.04, 3.19], "O70": [2.57, -1.95, 2.33], "O213": [-1.01, -3.72, -1.13]}}, "run_times": ["r²SCAN relaxation in our DFT code (225 atoms): 92 s on 16 vCPUs (AMD EPYC).", "r²SCAN single point with a search for lower states in our DFT code, 4 runs (225 to 227 atoms): 206 to 272 s each on 16 vCPUs (AMD EPYC).", "sketches of the reaction's routes from a model of springs: 3 s on 2 vCPUs (AMD EPYC).", "searches for saddles and their ends with a learned potential, and not DFT (227 atoms): 33 s on one shared H100.", "r²SCAN single point in our DFT code, 2 runs (227 atoms): 90 to 92 s each on 16 vCPUs (AMD EPYC 9755).", "r²SCAN relaxation of a reaction's end in our DFT code, 4 runs (227 atoms): 81 to 273 s each on 16 vCPUs (AMD EPYC, Intel Xeon).", "search of the reaction's routes with the learned potential PET-MAD (227 atoms): 785 s on 16 vCPUs (AMD EPYC).", "r²SCAN elastic band in our DFT code (227 atoms): 1,574 s on 16 vCPUs (Intel Xeon).", "HSE06 relaxation in our DFT code (225 atoms): 489 s on 16 vCPUs (AMD EPYC).", "HSE06 single point with a search for lower states in our DFT code (225 atoms): 54 s on one H200.", "HSE06 relaxation of a reaction's end in our DFT code, 2 runs (227 atoms): 893 to 1,205 s each on 16 vCPUs (Intel Xeon).", "HSE06 elastic band in our DFT code (227 atoms): 3,589 s on 32 vCPUs (AMD EPYC).", "HSE06 single point with a search for lower states in our DFT code, 3 runs (227 atoms): 48 s each on one H100.", "HISS single point with a search for lower states in our DFT code, 3 runs (227 atoms): 65 s each on one H100.", "HISS single point with a search for lower states in our DFT code (225 atoms): 68 s on one H200.", "RPBE single point with a search for lower states in our DFT code, 4 runs (225 to 227 atoms): 96 to 339 s each on 16 vCPUs (AMD EPYC, Intel Xeon).", "r²SCAN+rVV10 single point with a search for lower states in our DFT code, 4 runs (225 to 227 atoms): 150 to 363 s each on 16 vCPUs (AMD EPYC, Intel Xeon).", "r²SCAN displacements of hydrogen in our DFT code, 3 runs (227 atoms): 356 to 580 s each on 16 vCPUs (AMD EPYC, Intel Xeon, Intel Xeon 6975P-C)."]}